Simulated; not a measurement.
{"formula": "GaN", "space_group": "P6_3mc", "property": "a dopant's or impurity's charge states, levels and formation energy", "of": {"defect": "La on Ga's site"}, "series": ["Guests on Ga's site in GaN (P6_3mc)", "La on Ga's site in different crystals"], "results": {"r²SCAN": {"method": {"name": "r²SCAN supercell at one k-point, searched from several starting structures in PBEsol, corrected for its size, and set against HSE06's band edges, with the energies of the states that are stable or nearly so from a larger supercell of 140 atoms", "program": "VASP 6.6.1 for the supercells and the alignment of the band edges, and our DFT code for the host's permittivities, gap in HSE06 and competing phases, with our own scripts for the search, the relaxations and the size correction", "known_error": "As it's run here, against 16 measured levels of s and p elements on a site (12 in Si or Ge), this method was 0.09 eV off on average, or 7% of the gap (34% at worst), where guessing mid-gap is 31% off. That passed our mark. It gave no value for 2 more. The tests of the method as it's run here weren't blind: the calculation, and our rules for which values count, were refined after results on those cases had been seen, though nothing was fitted to them. Formation energies were checked only for 8 interstitial 3d metals in Si, and were 0.43 eV (16%) from measured ones on average, and mostly too low.", "formation_energies": "They are VASP's, all shifted by under 0.01 eV, which is our DFT code's difference from it on single points at a charge of 0, each with its own elements. That is because VASP's PAW files here are lighter."}, "values": {"host_band_gap_in_HSE06_eV": 3.21, "stable_charges": [1, 0], "transition_levels": [{"charges": "+1/0", "above_valence_band_eV": 0.34, "below_conduction_band_eV": 2.87}], "formation_energy_with_fermi_level_at_valence_band_top_eV": {"+1": 2.13, "0": 2.48}, "formation_energy_with_fermi_level_in_mid_gap_eV": 2.48, "growth_for_these_energies": {"favours_the_defect": "most", "chemical_potentials_from_elements_at_0_K_eV": {"La": -2.21, "Ga": -0.27}, "in_equilibrium_with": ["N₂ gas at 1000 K and 1 bar", "solid LaGaN (structure by analogy)"]}, "unpaired_electrons": {"+1": 1, "0": 0}}, "bader_charges": {"method": "Bader's partition of r²SCAN's density in our DFT code, on VASP's structures and spins, in units of e. They are usually much smaller than formal charges.", "by_the_cell's_charge": {"+1": {"guest": 1.86, "atom_that_it_replaces": 1.67, "nearest_neighbours": [{"element": "N", "count": 4, "mean_charge": -1.6, "in_the_perfect_crystal": -1.67}]}, "0": {"guest": 1.83, "atom_that_it_replaces": 1.67, "nearest_neighbours": [{"element": "N", "count": 4, "mean_charge": -1.7, "in_the_perfect_crystal": -1.67}]}}}, "second_code": {"method": "Our DFT code repeated the stable states in r²SCAN as single points on VASP's structures and spins, with its own PAW files and its own energies of the elements. It then searched each for a lower electronic state, with the spin free and the atoms held. The structures, the band edges, any change in a larger supercell and any hydrogen-like estimate are taken from the first calculation, so those aren't checked.", "levels_above_valence_band": {"(+1/0)": {"VASP_eV": 0.34, "dft_eV": 0.34, "difference_as_percent_of_the_gap": -0.1}}, "formation_energy_from_the_elements_in_mid_gap": {"VASP_eV": 0.54, "dft_eV": 0.54, "difference_as_percent": -0.6}, "search_by_charge": {"+1": "It found no state more than 0.05 eV lower.", "0": "It found no state more than 0.05 eV lower."}}, "g0w0": {"method": "Our DFT code ran G₀W₀ from r²SCAN, without spin–orbit coupling, on the host's own cell, with a k-mesh of 5×5×3, and on the defect's closed shells, with the supercell's 72 sites and one k-point. A closed shell's quasiparticle gives the level with the atoms held, and our own code corrects that for the cell's size, taking its charge as a point. VASP's energy of the relaxation that follows is added where an electron leaves, and subtracted where one arrives. A level that takes several electrons at once is the mean of its steps. These levels weren't converged in the cell's size or checked against measurements, and a d or f level can depend strongly on the functional from which G₀W₀ starts.", "host's_gap_eV": 3.54, "levels": {"(+1/0)": {"r²SCAN's_level_as_percent_of_HSE06's_gap": 11, "G₀W₀'s_level_above_its_valence_band_eV": 0.15, "as_percent_of_its_gap": 4, "steps": [{"from_charge": 0, "to_charge": 1, "G₀W₀'s_level_with_the_atoms_held_eV": 0.05, "r²SCAN's_relaxation_energy_eV": 0.27, "change_in_a_larger_supercell_eV": -0.17}]}}}}, "HSE06": {"method": {"name": "HSE06 supercell at one k-point, with the atoms relaxed from where r²SCAN left them after a search in PBEsol, and corrected for its size, with r²SCAN's changes of energy in a larger supercell of 140 atoms", "program": "Our DFT code, after the semilocal runs in VASP 6.6.1, with our own scripts for the search, the relaxations and the size correction", "known_error": "As it's run here, against 18 measured levels of s and p elements on a site (13 in Si or Ge), this method was 0.08 eV off on average, or 9% of the gap (36% at worst), and mostly too high, where guessing mid-gap is 32% off. That passed our mark. The tests of the method as it's run here weren't blind: the calculation, and our rules for which values count, were refined after results on those cases had been seen, though nothing was fitted to them."}, "values": {"host_band_gap_eV": 3.21, "stable_charges": [1, 0], "transition_levels": [{"charges": "+1/0", "above_valence_band_eV": 0.06, "below_conduction_band_eV": 3.15}]}}, "DD-RSH-CAM": {"method": {"name": "DD-RSH-CAM supercell at one k-point, with the atoms relaxed from where r²SCAN left them after a search in PBEsol, and corrected for its size, with r²SCAN's changes of energy in a larger supercell of 140 atoms", "program": "Our DFT code, after the semilocal runs in VASP 6.6.1, with our own scripts for the search, the relaxations and the size correction", "known_error": "As it's run here, against 16 measured levels of s and p elements on a site (13 in Si or Ge), this method was 0.10 eV off on average, or 10% of the gap (42% at worst), and mostly too high, where guessing mid-gap is 31% off. That passed our mark. It gave no value for 2 more. The tests of the method as it's run here weren't blind: the calculation, and our rules for which values count, were refined after results on those cases had been seen, though nothing was fitted to them."}, "values": {"host_band_gap_eV": 3.63, "stable_charges": [1, 0], "transition_levels": [{"charges": "+1/0", "above_valence_band_eV": 0.47, "below_conduction_band_eV": 3.16}], "capture_of_a_carrier": {"charge_before": 1, "captures": "electron", "zero_phonon_line_eV": 3.16, "relaxation_energy_eV": 0.68, "mean_phonon_energy_meV": 55, "huang_rhys_factor": 12.4, "classical_barrier_to_nonradiative_capture_eV": 2.25, "emission_peak_if_radiative_eV": 2.48, "emission_width_at_300_K_eV": 0.52}}}}, "formation_energy_from_the_elements_in_mid_gap": {"about": "The guest comes from its element at 0 K, and any atom that it replaces returns to its own, so no compound limits their chemical potentials. The Fermi level is in the middle of HSE06's gap, and each method has its own lowest charge there. The elements have r²SCAN's structures and magnetic orders in each method, but for weak moments and moves worth under 0.05 eV, and any change that r²SCAN found in a larger supercell is added in each. Unless it's noted otherwise, the r²SCAN and rev-vdW-DF2 values are VASP's, shifted by our DFT code's difference from it on single points in r²SCAN. The HSE06 value comes from the same code and supercells as its levels, with no dispersion forces. The rev-vdW-DF2 value comes from single points in VASP on r²SCAN's structures and spins, at each charge within 0.5 eV of the lowest in r²SCAN. HSE06's and rev-vdW-DF2's formation energies haven't been checked against measurements. HSE06's value rests on elemental La, and a hybrid is poorly suited to a metal with partly filled d bands.", "r²SCAN": {"program": "VASP, shifted towards our DFT code", "charge": 0, "energy_eV": 0.54}, "HSE06": {"program": "our DFT code", "charge": 0, "energy_eV": 0.61, "by_charge_with_fermi_level_at_valence_band_top_eV": {"+1": 0.55, "0": 0.61}}, "rev-vdW-DF2": {"program": "VASP, shifted towards our DFT code", "charge": 0, "energy_eV": 0.63}, "agreement": {"on_the_sign": "they agree", "spread_eV": 0.09, "spread_as_percent_of_the_mean_size": 15}}, "explaining_quantities": {"about": "These are for the first supercell, and the charges that came out stable, except those whose energy is only an estimate. Each functional relaxes from the last one's structure, and stops once it's predicted to gain under 8 meV more (16 in r²SCAN, after its first step), so distances may be a few hundredths of an Å off its own minimum, or still the last one's. One k-point can split bonds that should be equal, by as much as 6% for a soft centre in a narrow gap, and so a splitting of that size doesn't show a real distortion. A guest's move off its site may be false too. Orbitals are Kohn–Sham ones at the supercell's one k-point, which misses the band edges, and count from that functional's own valence-band top with no correction for the cell's charge, so they aren't transition levels. The nearest atoms needn't all be bonded.", "host_band_edges_on_r²SCAN's_structure_with_the_mean_potentials_aligned": {"r²SCAN": {"valence_band_top_eV": 0.0, "conduction_band_bottom_eV": 2.33}, "HSE06": {"valence_band_top_eV": -0.56, "conduction_band_bottom_eV": 2.65}}, "host_static_permittivity_in_r²SCAN_principal_values": [9.6, 9.6, 10.6], "r²SCAN": {"moments_and_shares": "within VASP's atomic spheres", "nearest_atoms_of_the_replaced_atom_Å": {"N": [1.95, 1.95, 1.95, 1.95]}, "by_charge": {"+1": {"nearest_atoms_Å": {"N": [2.26, 2.27, 2.28, 2.32]}, "guest_off_its_site_Å": 0.24, "largest_move_of_a_host_atom_Å": 0.54, "the_cell's_moment_μB": 1, "moment_on_the_guest_μB": 0.08, "highest_filled_orbital": {"eV": -0.21, "percent_on_the_guest": 1}, "lowest_empty_orbital": {"eV": 0.27, "percent_on_the_guest": 16}}, "0": {"nearest_atoms_Å": {"N": [2.28, 2.29, 2.29, 2.33]}, "guest_off_its_site_Å": 0.04, "largest_move_of_a_host_atom_Å": 0.4, "the_cell's_moment_μB": 0, "highest_filled_orbital": {"eV": 0.05, "percent_on_the_guest": 12}, "lowest_empty_orbital": {"eV": 3.34, "percent_on_the_guest": 4}}}}, "HSE06": {"moments_and_shares": "Hirshfeld's and Voronoi's, in our DFT code", "nearest_atoms_of_the_replaced_atom_Å": {"N": [1.95, 1.95, 1.95, 1.95]}, "by_charge": {"+1": {"nearest_atoms_Å": {"N": [2.24, 2.26, 2.26, 2.31]}, "guest_off_its_site_Å": 0.23, "largest_move_of_a_host_atom_Å": 0.52, "the_cell's_moment_μB": 1, "moment_on_the_guest_μB": 0.1, "highest_filled_orbital": {"eV": -0.25, "percent_on_the_guest": 0}, "lowest_empty_orbital": {"eV": 0.99, "percent_on_the_guest": 12}}, "0": {"nearest_atoms_Å": {"N": [2.25, 2.27, 2.27, 2.31]}, "guest_off_its_site_Å": 0.03, "largest_move_of_a_host_atom_Å": 0.37, "the_cell's_moment_μB": 0, "highest_filled_orbital": {"eV": -0.03, "percent_on_the_guest": 8}, "lowest_empty_orbital": {"eV": 4.24, "percent_on_the_guest": 2}}}}, "DD-RSH-CAM": {"moments_and_shares": "Hirshfeld's and Voronoi's, in our DFT code", "nearest_atoms_of_the_replaced_atom_Å": {"N": [1.95, 1.95, 1.95, 1.95]}, "by_charge": {"+1": {"nearest_atoms_Å": {"N": [2.24, 2.26, 2.28, 2.3]}, "guest_off_its_site_Å": 0.21, "largest_move_of_a_host_atom_Å": 0.54, "the_cell's_moment_μB": 1, "moment_on_the_guest_μB": 0.11, "highest_filled_orbital": {"eV": -0.27, "percent_on_the_guest": 1}, "lowest_empty_orbital": {"eV": 1.95, "percent_on_the_guest": 13}}, "0": {"nearest_atoms_Å": {"N": [2.25, 2.26, 2.27, 2.31]}, "guest_off_its_site_Å": 0.03, "largest_move_of_a_host_atom_Å": 0.37, "the_cell's_moment_μB": 0, "highest_filled_orbital": {"eV": -0.04, "percent_on_the_guest": 8}, "lowest_empty_orbital": {"eV": 4.77, "percent_on_the_guest": 2}}}}}, "structure": {"host": {"relaxed_in": "r²SCAN", "relaxed_by": "our DFT code", "cell": {"a": 3.184, "c": 5.184}, "sites": [["Ga", "2b", "1/3", "2/3", 0], ["N", "2b", "1/3", "2/3", 0.3768]], "starting_structure": "a calculated one from the Materials Project"}, "defect_in_r²SCAN": {"supercell_vectors_Å": [[9.552, 0.0, 0.0], [4.776, 8.272, 0.0], [0.0, 0.0, 10.369]], "the_16_nearest_atoms_from_the_guest_by_charge_Å": {"+1": [["N", -1.91, -1.0, -0.69], ["N", 2.0, -0.87, -0.61], ["N", 0.16, 2.2, -0.59], ["N", 0.15, 0.16, 2.31], ["N", 0.1, 0.13, -3.02], ["Ga", -1.54, -2.71, 0.13], ["Ga", -1.57, -0.82, -2.62], ["Ga", 1.78, -2.64, 0.14], ["Ga", -3.18, 0.17, 0.14], ["Ga", 1.78, -0.79, -2.55], ["Ga", 0.13, 2.04, -2.52], ["Ga", -1.48, -0.77, 2.79], ["Ga", -1.46, 2.95, 0.13], ["Ga", 3.37, 0.19, 0.14], ["Ga", 1.75, -0.76, 2.79], ["Ga", 1.75, 2.93, 0.14]], "0": [["N", -1.85, -1.07, -0.79], ["N", 1.88, -1.05, -0.78], ["N", 0.03, 2.15, -0.79], ["N", 0.02, 0.01, 2.33], ["N", 0.02, 0.01, -3.19], ["Ga", -1.61, -2.79, -0.02], ["Ga", -3.22, 0.0, -0.03], ["Ga", 1.66, -2.78, -0.02], ["Ga", -1.58, 2.83, -0.02], ["Ga", 3.26, 0.01, -0.02], ["Ga", 1.63, 2.82, -0.02], ["Ga", -1.6, -0.92, 2.69], ["Ga", -1.63, -0.94, -2.68], ["Ga", 1.64, -0.92, 2.69], ["Ga", 0.02, 1.89, 2.69], ["Ga", 1.66, -0.94, -2.68]]}}}, "notes": {"on all the methods": ["Charges from +2 to −2 were calculated, in a supercell of 72 atoms whose images lie 9.6 Å apart. There, at one mean-value k-point, away from Γ, VASP relaxed 34 defect structures with PBEsol, and then, with r²SCAN, the best at each charge that the defect held. A relaxation stops, often at its first step in the second functional, once it is predicted to gain under 4 meV more in the first or 8 meV in the second (16 after its first step), and that gain is counted. One that runs out of steps may have up to 50 meV left. The size correction (after Kumagai and Oba) uses a static permittivity of 9.6 to 10.6 by axis. Of the structures in PBEsol, 16 began from random distortions, at charges of +1 and 0. Where PBEsol left other forms near the best there, the lowest few were relaxed in r²SCAN too. That stage found no clearly lower state that is counted.", "An electron that might trap itself beside it wasn't sought.", "Only the nearest neighbours are listed, so longer bonds may be left out.", "Every value leaves out spin–orbit coupling, which in r²SCAN hardly changes the host's gap.", "The host was relaxed with its symmetry kept. On a coarser k-mesh that both codes took, VASP's gap with the supercell's PAW files differs from our DFT code's in HSE06 by −0.009 eV (−0.3%), and in DD-RSH-CAM by −0.003 eV (−0.1%).", "DD-RSH-CAM's share of exact exchange comes from the electronic permittivity in r²SCAN, and wasn't made self-consistent. Fitted to the screening in the random-phase approximation on r²SCAN's bands, its inverse range is 1.44 Å⁻¹.", "The search can still miss a lower structure. In 91 settled defects of a random sample, twelve further random starting structures at each charge that they held lowered the least energy at some Fermi level by over 0.1 eV in 11, in r²SCAN's first supercell. The median of those falls was 0.4 eV (17% of the gap), and the largest 1.9 eV. Counting unstable charges too, 27 of 424 states fell by over 0.1 eV. This record's values include no such further random structures.", "To scale any error here, 0.1 eV is 3.1% of this crystal's gap in HSE06. The tests and other runs of ours that the methods' notes cite mostly used earlier builds of the programs."], "on r²SCAN": ["Aligned by the mean electrostatic potential, HSE06's valence-band top lies 0.56 eV below r²SCAN's, and its conduction-band bottom 0.32 eV above r²SCAN's, whose gap is 2.33 eV with the supercell's settings. Unless it is said below, a deep level stays put while those edges move, so its depth changes by that edge's shift.", "With r²SCAN, VASP also relaxed the states that are stable or nearly so in a larger supercell, of 140 atoms whose images lie 12.2 Å apart, and corrected them likewise. That changed their energies by −0.05 eV at +1, −0.03 eV at +1 with the hole trapped, −0.12 eV at +1 with the hole trapped in another way and −0.22 eV at 0. The results include those changes, while the structures and the relaxation that follows a capture are the first cell's. Any other charge takes the change of the nearest one that was repeated without a trapped carrier. Counting from the valence-band top, the first cell alone gave (+1/0) at 0.51 eV. A still larger cell might move (+1/0) and the formation energy by up to as much again, either way.", "At a charge of 0, it has 4 N at 2.28 to 2.33 Å, where Ga had 4 N at 1.95 Å. At a charge of +1, with one unpaired electron and 51% of the atoms' spin on two N, it has 4 N at 2.26 to 2.32 Å, where Ga had 4 N at 1.95 Å.", "Of that relaxation, 0.16 eV is the correction for the cell's size, mostly for the ions' polarisation beyond it. The motion and its forces are only those within the cell. By the forces that set off that motion, the phonons' mean energy is 47 meV, and so the Huang–Rhys factor is 10. That makes the band 0.36 eV wide at half its height in the cold, and 0.42 eV at 300 K. The two states' parabolas cross 2.9 eV up, which is the classical barrier to capture without light. Any error in HSE06's gap passes into these energies. Stiff modes rule the phonons' mean energy, so the Huang–Rhys factor is a lower bound. In our tests of an earlier version of this method in GaN, emission peaks were 0.15 to 0.9 eV too low, or 4 to 26% of its gap.", "Where La has a partly filled d or f shell, its levels are less sure, since r²SCAN misplaces such a shell.", "With the Fermi level at the valence-band top, the formation energy is 3.39 eV at a charge of +2. By these runs that charge is never stable, and in a larger cell the defect may not keep it.", "N₂ is taken as no richer than at 1000 K and 1 bar, and all else is at 0 K.", "The supercell's shape and volume were held, and the strain around this La reaches its images, so the formation energies may be too high or too low.", "The level (+1/0) lies inside r²SCAN's own valence band, and would leave the gap if it moved with that edge to HSE06's. HSE06 often makes so wide a gap too narrow, by a few tenths of an eV or, in the widest, by over 2 eV, so levels may lie further from one edge or both than is given, and one just inside the true gap may be missed. The edges' error also passes into the formation energies of charged states, and of those with a shallow or localised carrier.", "The chemical potentials rest on energies at 0 K in r²SCAN, by our DFT code, of the elements, the host and any competing phases, each relaxed within its symmetry and searched for lower magnetic states in small cells. Those phases were picked from lists of known and predicted crystals by earlier calculations and learned potentials' estimates, so one may have been missed. Unmeasured cells that seem to be only the host with a little of the guest weren't counted.", "The potentials depend on a compound of which our lists have no measured structure. If it isn't really so stable, the defect would usually cost less."], "on HSE06": ["Our DFT code then relaxed the perfect cell and four of the defect's structures in HSE06, on the same lattice. The perfect cell's atoms hardly moved. The valence-band top and the gap of 3.21 eV are HSE06's by our DFT code for the crystal's own cell, whose atoms were relaxed likewise, but on a k-mesh and with its symmetry kept. That hardly changed the gap.", "At each structure's end our DFT code searched for a lower electronic state, with the net spin free. The atoms were held in that search, so it can miss a state that is lower only once they have moved. At a charge of +2 the state that counts is that search's, with opposed moments and no net spin, and lies 0.22 eV below the state with no net spin from which the search began, which is part of its gain on relaxing.", "With r²SCAN, VASP also relaxed the states that are stable or nearly so in a larger supercell, of 140 atoms whose images lie 12.2 Å apart, and corrected them likewise. That changed their energies by −0.05 eV at +1 and −0.22 eV at 0. HSE06 wasn't run in that cell, and its energies at those charges are given the same changes. A still larger cell might move a level by up to as much again, either way. Any other charge takes the change of the nearest one that was repeated without a trapped carrier. Where its own hole is spread and not trapped, that state takes the change of the one without it.", "As the Fermi level rises through the gap, the defect's charge goes from +1 to 0. (+1/0) lies 0.06 eV above the valence-band top and 3.15 eV below the conduction-band bottom. No negative state was found to be stable in the gap.", "Counting from the valence-band top, the study from r²SCAN's energies, in the same gap, has (+1/0) at 0.34 eV.", "At a charge of 0, it has 4 N at 2.25 to 2.31 Å, where Ga had 4 N at 1.95 Å. At a charge of +1, with one unpaired electron and 48% of the atoms' spin on one N, it has 4 N at 2.24 to 2.31 Å, where Ga had 4 N at 1.95 Å.", "The defect's own relaxation in HSE06 gained 0.25 eV at +2, 0.03 eV at +1 and 0.03 eV at 0.", "Where La has a partly filled d or f shell, its levels are less sure, since its starting structures and spins come from semilocal functionals, and a hybrid too can misplace such a shell.", "The level (+1/0) lies so near the valence-band top that the charge +1 may not be stable. HSE06 often makes so wide a gap too narrow, by a few tenths of an eV or, in the widest, by over 2 eV, so levels may lie further from one edge or both than is given, and one just inside the true gap may be missed.", "The search can miss holes that are trapped on separate anions, and the hybrid was given a further start for them only where its notes say so, on one choice of atoms. So a state with several holes may lie lower than any here, by some tenths of an eV or more, which would move or add levels on the valence band's side."], "on DD-RSH-CAM": ["Our DFT code then relaxed the perfect cell and four of the defect's structures in DD-RSH-CAM, on the same lattice. The perfect cell's atoms hardly moved. The valence-band top and the gap of 3.63 eV are DD-RSH-CAM's by our DFT code for the crystal's own cell, whose atoms were relaxed likewise, but on a k-mesh and with its symmetry kept. That hardly changed the gap. DD-RSH-CAM's share of exact exchange falls from 100% at short range to 18% at long range, which is the inverse of the crystal's electronic permittivity, and is half way between at 0.3 Å.", "At each structure's end our DFT code searched for a lower electronic state, with the net spin free. The atoms were held in that search, so it can miss a state that is lower only once they have moved. At a charge of +2 the state that counts is that search's, with opposed moments and no net spin, and lies 0.57 eV below the state with no net spin from which the search began, which is part of its gain on relaxing.", "With r²SCAN, VASP also relaxed the states that are stable or nearly so in a larger supercell, of 140 atoms whose images lie 12.2 Å apart, and corrected them likewise. That changed their energies by −0.05 eV at +1 and −0.22 eV at 0. DD-RSH-CAM wasn't run in that cell, and its energies at those charges are given the same changes. A still larger cell might move a level by up to as much again, either way. Any other charge takes the change of the nearest one that was repeated without a trapped carrier. Where its own hole is spread and not trapped, that state takes the change of the one without it.", "As the Fermi level rises through the gap, the defect's charge goes from +1 to 0. (+1/0) lies 0.47 eV above the valence-band top and 3.16 eV below the conduction-band bottom. No negative state was found to be stable in the gap.", "Counting from the valence-band top, the study from r²SCAN's energies, in HSE06's gap of 3.2 eV, has (+1/0) at 0.34 eV.", "At a charge of 0, it has 4 N at 2.25 to 2.31 Å, where Ga had 4 N at 1.95 Å. At a charge of +1, with one unpaired electron and 61% of the atoms' spin on one N, it has 4 N at 2.24 to 2.30 Å, where Ga had 4 N at 1.95 Å.", "The defect's own relaxation in DD-RSH-CAM gained 0.62 eV at +2, 0.08 eV at +1 and 0.03 eV at 0.", "At a charge of +1 the defect can capture an electron from the conduction-band bottom, which frees 3.16 eV. The atoms then move, by 3.1 amu^½ Å in mass-weighted distance, and give 0.68 eV to phonons, so the emission peaks at 2.48 eV. Of that relaxation, 0.17 eV is the correction for the cell's size, mostly for the ions' polarisation beyond it. The motion and its forces are only those within the cell. By the forces that set off that motion, the phonons' mean energy is 55 meV, and so the Huang–Rhys factor is 12. That makes the band 0.46 eV wide at half its height in the cold, and 0.52 eV at 300 K. The two states' parabolas cross 2.2 eV up, which is the classical barrier to capture without light. Any error in DD-RSH-CAM's gap passes into these energies. Stiff modes rule the phonons' mean energy, so the Huang–Rhys factor is a lower bound. This hybrid's light, as it's calculated here, wasn't checked against measurement.", "Where La has a partly filled d or f shell, its levels are less sure, since its starting structures and spins come from semilocal functionals, and a hybrid too can misplace such a shell.", "The search can miss holes that are trapped on separate anions, and the hybrid was given a further start for them only where its notes say so, on one choice of atoms. So a state with several holes may lie lower than any here, by some tenths of an eV or more, which would move or add levels on the valence band's side."]}, "run_times": ["HSE06 single point, with a search for lower states, in our DFT code (72 atoms): 183 s on 8 vCPUs (AMD EPYC).", "HSE06 relaxation, with a search for lower states, in our DFT code (72 atoms): 93 s on 8 vCPUs (AMD EPYC).", "HSE06 band edges of the host in our DFT code (4 atoms): 6 s on 16 vCPUs (AMD EPYC).", "HSE06 relaxation of the host's own cell in our DFT code (4 atoms): 14 s on 8 vCPUs (Intel Xeon).", "HSE06 band edges of the host in our DFT code (4 atoms): 13 s on 8 vCPUs (AMD EPYC).", "HSE06 relaxation, with a search for lower states, in our DFT code, 4 runs (72 atoms): 13 to 26 s each on one H200.", "DD-RSH-CAM single point, with a search for lower states, in our DFT code (72 atoms): 326 s on 8 vCPUs (AMD EPYC).", "DD-RSH-CAM relaxation, with a search for lower states, in our DFT code (72 atoms): 157 s on 8 vCPUs (AMD EPYC).", "DD-RSH-CAM band edges of the host in our DFT code (4 atoms): 7 s on 16 vCPUs (AMD EPYC).", "DD-RSH-CAM relaxation of the host's own cell in our DFT code (4 atoms): 15 s on 8 vCPUs (AMD EPYC).", "DD-RSH-CAM band edges of the host in our DFT code (4 atoms): 21 s on 8 vCPUs (Intel Xeon).", "DD-RSH-CAM relaxation, with a search for lower states, in our DFT code, 4 runs (72 atoms): 25 to 62 s each on one H200.", "DD-RSH-CAM single point, with a search for lower states, in our DFT code (72 atoms): 15 s on one H200.", "HSE06 single point of a reference in our DFT code, 2 runs (4 atoms): 38 to 67 s each on 8 vCPUs (AMD EPYC).", "r²SCAN single point, with a search for lower states, in our DFT code, 3 runs (72 atoms): 33 to 55 s each on 8 vCPUs (AMD EPYC).", "r²SCAN single point of a reference in our DFT code, 2 runs (4 atoms): 4 to 13 s each on 8 vCPUs (AMD EPYC, Intel Xeon).", "G₀W₀ of the host in our DFT code (4 atoms): 4 s on 32 vCPUs (AMD EPYC).", "G₀W₀ of a doped supercell in our DFT code (72 atoms): 38 s on 16 vCPUs (AMD EPYC)."]}